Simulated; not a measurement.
{"formula": "Rb2Co3S4", "space_group": "Ibam", "property": "lattice thermal conductivity", "of": {"temperature_K": 300}, "method": {"name": "the phonons' Boltzmann equation with three-phonon, four-phonon and isotope scattering but none by spins, and wave-like tunnelling between branches, on forces from r²SCAN", "program": "The DFT code, phono3py 4.13 and FourPhonon 1.3, with our own scripts for the force constants", "known_error": "In our test of r²SCAN near 300 K on 44 crystals that are bonded in three dimensions, it lay typically 13% above single crystals' measured values and 50% above polycrystals', and one in ten was off by a factor of 2. None of those was a metal or a magnet, or held hydrogen."}, "notes": ["The crystal is taken as perfectly ordered, and any mixing of its elements on one kind of site, as in a solid solution, would usually lower the conductivity, and greatly if their masses differ widely.", "The conductivity is a mean over directions, for the perfect lattice as it is at 0 K, whether or not that survives to this temperature.", "The force constants were fitted to the forces in 40 randomly displaced supercells, with Born charges found by perturbation theory with PBEsol+U, on the crystal as relaxed in that, with a U of 3.32 eV on Co.", "The strongest bonds set the cubic forces' share, which says little of a loosely held atom.", "The carriers' medians are weighted by the heat that each mode carries, and that of the free path needn't be the product of the other two. These medians follow whichever modes still carry the heat, so more scattering can raise them.", "Branches are counted from the lowest at each wavevector.", "The phonons' mesh has 450 wavevectors, and a listed mode's share of the heat is that of all its equivalent wavevectors together. The modes nearest Γ also stand for the longer waves that the mesh misses, so their shares, and those of the lowest frequencies, depend on the mesh. The four-phonon rates are sampled at random, so the lifetime and share of a mode that is scattered mostly that way can be far off.", "Tunnelling between branches is in the conductivity, and is left out of the shares of the heat and of the medians.", "An element's sites are numbered in the order in which the structure lists them.", "The heat capacity and the diffusivity too are the vibrations' alone.", "Wavevectors q are in the reciprocal axes of the conventional cell.", "The remaining notes are on the crystal's structure and ground state.", "r²SCAN's large moments can open a gap in a chalcogenide or pnictide of Fe, Co or Ni that is really a metal, as FeSe is, though a real gap may also be over twice as wide.", "r²SCAN can choose the wrong magnetic order, or give one to a crystal that really has none."], "caution": "The crystal's structure or ground state is in some doubt; see the notes after the results.", "values": {"conductivity_W_per_m_K": 2.0, "conductivity_by_axis_W_per_m_K": {"a": 2.4, "b": 2.3, "c": 1.5}, "isotopically_pure_conductivity_W_per_m_K": 2.1, "conductivity_in_100_nm_grains_W_per_m_K": 1.6, "conductivity_by_axis_within_one_100_nm_grain_W_per_m_K": {"a": 2.0, "b": 1.9, "c": 1.1}, "frequency_below_which_heat_is_carried_in_100_nm_grains_cm-1": {"50%": 53, "90%": 131}, "percent_of_heat_by_the_lowest_three_branches_in_100_nm_grains": 51, "lattice_thermal_diffusivity_mm2_per_s": 1.2, "isochoric_heat_capacity_MJ_per_m3_K": 1.69, "heat_carriers": {"median_free_path_nm": 16, "median_speed_km_per_s": 1.9, "median_lifetime_ps": 7.9, "percent_of_heat_capacity_that_carries_half_the_heat": 1.8}, "frequency_below_which_heat_is_carried_cm-1": {"50%": 48, "90%": 125}, "percent_of_heat_by_frequency_cm-1": {"0 to 20": 13, "20 to 40": 27, "40 to 60": 26, "60 to 80": 9, "80 to 100": 7, "100 to 120": 6, "120 to 140": 5, "140 to 160": 4, "over 160": 2}, "percent_of_heat_by_branch": {"1": 17, "2": 21, "3": 22, "4": 5, "5": 3, "6": 1, "7 to 54": 30}, "modes_that_carry_the_most_heat": [{"branch": 3, "at": "q = (0, 0, 1/5)", "equivalent_wavevectors": 2, "frequency_cm-1": 18, "speed_km_per_s": 3.5, "lifetime_ps": 68, "percent_of_heat": 3.0}, {"branch": 3, "at": "q = (0, 1/5, 0)", "equivalent_wavevectors": 2, "frequency_cm-1": 24, "speed_km_per_s": 3.9, "lifetime_ps": 34, "percent_of_heat": 2.4}, {"branch": 2, "at": "q = (1/9, 1/5, 2/5)", "equivalent_wavevectors": 8, "frequency_cm-1": 29, "speed_km_per_s": 2.0, "lifetime_ps": 41, "percent_of_heat": 2.0}, {"branch": 3, "at": "q = (1/9, 1/5, 0)", "equivalent_wavevectors": 4, "frequency_cm-1": 37, "speed_km_per_s": 3.9, "lifetime_ps": 16, "percent_of_heat": 1.9}, {"branch": 3, "at": "q = (1/9, 0, 0)", "equivalent_wavevectors": 2, "frequency_cm-1": 25, "speed_km_per_s": 3.7, "lifetime_ps": 25, "percent_of_heat": 1.8}, {"branch": 3, "at": "q = (1/9, 1/5, 1/5)", "equivalent_wavevectors": 8, "frequency_cm-1": 40, "speed_km_per_s": 3.7, "lifetime_ps": 9.3, "percent_of_heat": 1.8}, {"branch": 1, "at": "q = (0, 1/5, 1/5)", "equivalent_wavevectors": 4, "frequency_cm-1": 16, "speed_km_per_s": 2.0, "lifetime_ps": 57, "percent_of_heat": 1.8}, {"branch": 2, "at": "q = (1/9, 0, 0)", "equivalent_wavevectors": 2, "frequency_cm-1": 17, "speed_km_per_s": 2.5, "lifetime_ps": 49, "percent_of_heat": 1.6}], "heat_capacity_weighted_anharmonic_linewidth_percent_of_frequency": 1.7, "cubic_forces_at_classical_thermal_displacements_percent_of_harmonic": 24, "four_phonon_percent_of_heat_carrying_phonons_scattering": 16, "tunnelling_percent_of_conductivity": 10}, "structure": {"cell": {"a": 5.568, "b": 11.051, "c": 13.331}, "sites": [["Rb", "8j", 0.2339, 0.3786, 0], ["Co", "4a", 0, 0, 0.25], ["Co", "8g", 0, 0.2656, 0.25], ["S", "16k", 0.2242, 0.1314, 0.1557]], "relaxed_in": "r²SCAN", "starting_structure": "a calculated one from the Materials Project"}, "ground_state": {"method": "r²SCAN", "program": "dft", "energy_above_hull_meV_per_atom": 0, "magnetic_order": "antiferromagnetic"}, "notes_on_the_results": {"notes": ["The forces are those of the antiferromagnetic state that was calculated, at 0 K. Its spins then have less symmetry than the crystal, so the fit averages the force constants over their domains, and misses the harmonic forces by 2.8%. Heat that the spins carry is left out, and so is their scattering of phonons. That scattering would lower the lattice's part, above all where the spins are disordered. In our test at 300 K, MnF₂, MnO and MnTe, and NiO and Fe₂O₃ with a U, came out at 0.7 to 1.4 times their measured conductivities, but Cr₂O₃ at 3.4 times.", "The conductivity would be 21% higher without four-phonon scattering, and 1% lower in the relaxation-time approximation.", "Our own correction for the longest sound waves, which phono3py's mesh samples poorly, gives 9% of the conductivity.", "The grains' walls are taken to scatter every phonon. The conductivity in grains includes 0.20 W/(m K) of tunnelling, which was calculated again with the walls' scattering added to the modes' widths. The values by axis within one grain include tunnelling.", "Tunnelling isn't calculated again for the mean values without four-phonon scattering and with one isotope of each element, but is held at 0.20 W/(m K).", "By the fitted force constants, the lowest optical mode at Γ is 63 cm⁻¹, with 77% of its kinetic energy on Rb and 16% on Co (16% on Co2); and the lowest mode of the waves that double the cell, at q = (0, 1/2, 1/2), is 38 cm⁻¹, with 45% of its kinetic energy on Rb, 30% on Co (21% on Co2) and 25% on S. Under 40 cm⁻¹ the fit can be off by tens of cm⁻¹, and can hide a weak instability. A mode can be low because its atoms are heavy, so these shares needn't show which atom is held most loosely.", "A separate calculation of its harmonic spectrum, by frozen waves, found no imaginary mode at its own wavevectors.", "The remaining notes are on the crystal's structure and ground state.", "A non-collinear magnetic order, of which none was calculated, is likely to be lower.", "In its magnetic order, a distortion strains the crystal by up to 0.4% and shifts atoms by up to 0.03 Å, which is averaged out in the structure that is given."]}, "run_times": {"this_property": ["Drawing of randomly displaced supercells: 3 s on 4 vCPUs (AMD EPYC).", "r²SCAN single point, 44 runs (spin-polarised): from 42 s (108 atoms, 2 k-points) to 8.1 min (180 atoms, 2×2×2 k-mesh) on 16 vCPUs, summing to 95 min.", "PBEsol+U single point, 2 runs (36 atoms, 12 k-points, spin-polarised): 28 to 29 s each on 4 vCPUs (AMD EPYC).", "PBEsol+U single point (36 atoms, 45 k-points, spin-polarised): 29 s on 16 vCPUs (AMD EPYC).", "PBEsol+U search for the lowest filling of the orbitals (36 atoms, 9 k-points, spin-polarised, light settings): 78 s on 16 vCPUs (AMD EPYC).", "PBEsol+U relaxation (36 atoms, 12 k-points, spin-polarised, 5 steps): 23 s on 16 vCPUs (AMD EPYC).", "PBEsol+U single point with band energies, 2 runs (36 atoms, 45 k-points, spin-polarised): 70 s (bands at 60 k-points) and 70 s (bands at 47 k-points) on 16 vCPUs (AMD EPYC).", "PBEsol+U DFPT permittivity and Born charges with their ground state (36 atoms, 32 k-points, further k-points of its own for the field's response, spin-polarised): 5.2 min on 16 vCPUs (AMD EPYC).", "phono3py and FourPhonon, phonon Boltzmann transport with three-phonon scattering and randomly sampled four-phonon processes, after a fit of force constants to given forces (18 atoms, 450 three-phonon q-points): 4.0 min on 16 vCPUs (AMD EPYC).", "Together these used 29 vCPU-hours."]}}